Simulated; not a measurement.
{"formula": "CuSeO3·2H2O", "space_group": "P2_12_12_1", "property": "altermagnetism and spin splitting", "method": {"name": "r²SCAN+U (U = 3 eV on Cu)", "program": "dft", "known_error": "Its classing of a given order agreed with a second analysis for all 137 antiferromagnets in our tests, and r²SCAN overstated the largest splitting by 40% in the one metal that we set against photoemission (Yang et al., arXiv:2405.12575)."}, "notes": ["The remaining notes are on the crystal's structure and ground state.", "In our tests on ten oxides and oxychlorides of divalent Cu, the gap in r²SCAN with a U missed measured ones by 0.4 eV on average, and was from 1.0 too narrow to 0.4 too wide.", "r²SCAN+U can choose the wrong magnetic order, or give one to a crystal that really has none."], "structure": {"cell": {"a": 6.616, "b": 7.384, "c": 9.128}, "sites": [["Cu", "4a", 0.2244, 0.0379, 0.0991], ["H", "4a", 0.0098, 0.4484, 0.1566], ["H", "4a", 0.0673, 0.647, 0.1797], ["H", "4a", 0.1189, 0.3158, 0.9446], ["H", "4a", 0.1926, 0.6244, 0.5419], ["Se", "4a", 0.0191, 0.7918, 0.86], ["O", "4a", -0.002, 0.9792, 0.9695], ["O", "4a", 0.019, 0.8923, 0.6902], ["O", "4a", 0.048, 0.0632, 0.3122], ["O", "4a", 0.1861, 0.2956, 0.0411], ["O", "4a", 0.2256, 0.2187, 0.6397]], "relaxed_in": "r²SCAN+U (U = 3 eV on Cu)", "starting_structure": "a measured one from the Crystallography Open Database"}, "values": {"is_altermagnet": true, "largest_spin_moment_within_a_sphere_μB": 0.73, "wave_type": "d", "mean_splitting_in_the_top_1_eV_of_filled_states_eV": 0.016, "mean_splitting_in_the_bottom_1_eV_of_empty_states_eV": 0.004, "largest_splitting_in_those_filled_states_eV": 0.102, "is_clearly_below_other_sorts_of_order": true, "best_other_order_less_best_altermagnet_meV_per_magnetic_atom": 1.6}, "ground_state": {"method": "r²SCAN+U", "program": "dft", "energy_above_hull_meV_per_atom": 0, "magnetic_order": "antiferromagnetic"}, "notes_on_the_results": {"notes": ["In the calculated order, spins are parallel out to 4.61 Å, and opposed in all of the Cu–Cu pairs at 4.90 Å and in all at 5.48 Å. The real crystal's pattern can be another.", "It is an altermagnet, of d-wave type. No translation or inversion takes one spin's atoms to the other's, but a twofold screw rotation does. So the two spins' bands are split, with a sign that changes across two surfaces through Γ. Of the orders that were searched, the best that isn't an altermagnet lies 1.9 meV per Cu higher. That compares the best order of each sort on the structure and k-points of the search's rougher runs, and so leaves out what each gains by relaxing. An order that alternates from cell to cell is no altermagnet. For each of the 7 distinct ways to double the cell, the one that is most like this order was also run, with no atom moved from this order's own relaxed structure. The lowest of those, which alternates across the (001) planes, lies 1.6 meV per Cu higher. The energy that is given for the best other order counts the lowest of the doubled cells too.", "The splittings leave out spin–orbit coupling, and are between each band and the same band of the other spin at its k-point. A mean splitting is over a mesh of 251 k-points that is skewed to keep off the planes where symmetry allows no splitting. The largest splitting found in the top 1 eV of the filled states is 0.10 eV, between −1.07 and −0.97 eV from the valence top, at a point near k = (0.22, 0.24, 0.46). Bands are paired in order of energy, which understates a splitting where they cross. Here k is in the reciprocal axes of the conventional cell."]}, "run_times": {"this_property": ["r²SCAN+U single point with band energies (44 atoms, 96 k-points, bands at 125 k-points, spin-polarised): 2.8 min on 16 vCPUs (AMD EPYC).", "r²SCAN+U single point, 8 runs (spin-polarised): from 41 s (44 atoms, 64 k-points) to 74 s (88 atoms, 32 k-points) on 16 vCPUs (AMD EPYC), summing to 8.0 min.", "Together these used 2.9 vCPU-hours."]}}